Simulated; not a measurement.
{"property": "core-level binding energies and their shifts (XPS)", "surface": "bare α-Al₂O₃(0001)", "species": "TiF4 (titanium tetrafluoride), adsorbed whole. Its Ti is bonded to 3 O of the surface; 3 of its F are each bonded to 1 Al of the surface.", "structure_from": "r²SCAN+rVV10 in our DFT code relaxed it, after a search with a learned potential. It's the lowest structure found in which the adsorbate stays whole, and its reactions, which may lead lower, weren't searched for. In that functional it lies at -4.55 eV from the clean slab and the free adsorbate.", "series": ["Core levels after adsorption of compounds of Ti on bare α-Al₂O₃(0001), changing the ligands", "Core levels after adsorption of the compounds MF4 on bare α-Al₂O₃(0001), changing the central atom M", "Core levels after adsorption of TiF4 on bare oxides, changing the oxide", "Core levels after adsorption of TiF4 on α-Al₂O₃(0001), changing how the surface is ended"], "slab": "The slab was cut from the bulk crystal, with 4 Al–O₃–Al layers, of which the lowest is held. Its back is bare and relaxed. Here its cell has 56 Al, 84 O, Ti and 4 F in all, on 1.37 nm², which makes 0.73 of the added species per nm².", "definition": "A binding energy is the energy that takes one electron out of that atom's core shell, with the other electrons relaxed and the nuclei held, as in the main line of an X-ray photoelectron spectrum (XPS). It counts from the clean face's vacuum level, with the substrate's own lines held where they are on the clean face, as spectra are aligned in practice. A measured spectrum counts from the sample's Fermi level, and so lies several eV lower, so it's the distances between the lines here, the substrate's included, that compare with one. A shift is this line less the other, so that a positive one is a higher binding energy. Its initial-state part is the change in the depth of the shell's Kohn–Sham level without a hole, and its final-state part is the rest, which is negative where the hole is better screened. Satellites, multiplets and vibrations are left out.", "method": "Plane-wave PAW DFT in VASP 6.6.1, in r²SCAN, HSE06 and PBEsol, all on that one structure, with a cutoff of 450 eV, real-space projectors, Gaussian smearing of 0.05 eV, the Γ point, and the Coulomb kernel cut off across the vacuum. The PAW files are Al_GW, O, Ti_sv and F. Each energy is the difference of two self-consistent total energies, with and without the hole (ΔSCF). The hole is spherical and has no spin, and the rest of the core is frozen. The runs have no spin. The electron leaves the slab. Our own classical correction turns the thin slab, with a hole in every cell, into a thick solid with one hole. It treats the hole as a charge in a layered dielectric (after Komsa and Pasquarello, Phys. Rev. Lett. 110, 095505, 2013), whose permittivity is the slab's own answer to a field in r²SCAN. With a hole the bands' fillings are held, with few or no empty bands, so VASP's warnings of too few bands and of their order are expected. The energy is minimised until a step gains under 3 meV, or for at most 16 steps (twice, if those still gain over 30), in PBEsol from the ground state's orbitals, and then in each other functional from the last one's. That aims at the state which grows out of the ground state, though where the hole pulls an empty level down, electrons can drift into it. Charges are Bader's, from critic2, and count the hole's own. They're only a rough guide to a shift, since a hole makes its atom's basin swell, and the border between two atoms of one element moves easily. So a species' gain of Bader electrons overstates what the hole draws from the slab, most of all where its atom is bonded to the surface. A bond here is a distance within about 0.4 Å of the sum of two covalent radii.", "scale": "The calculation gives only differences, so each functional is made to match one measured line of each element, which no shift depends on: Ti 2p3/2 at 453.8 eV from the Fermi level in titanium (as given by the X-Ray Data Booklet), with HSE06 made to match r²SCAN on TiCl4 gas instead; F 1s at 694.31 eV in HF gas (as given by Beach, 1985); O 1s at 539.9 eV in H2O gas (as given by Ozaki et al., 2016); Al 2p3/2 at 72.7 eV from the Fermi level in aluminium (as given by Preobrajenski et al., 2021), with HSE06 made to match r²SCAN on AlCl3 gas instead. ", "known_errors": "Our lab check was on OH, water and small molecules on oxides, half of them on TiO₂. r²SCAN missed 14 measured shifts between two lines of one element in one sample by 0.30 eV on average, or 11% of their mean size (HSE06 by 0.31 eV and PBEsol by 0.29 eV), and by 1.1 at most, and had the right sign in 14 of the 14 of 0.2 eV or more. It missed 4 distances between lines of unlike elements by 0.34 eV on average, or 0.16% (HSE06 by 0.26 eV and PBEsol by 0.53 eV), and by 0.5 at most. That met our own marks. It had no case like this one, with such a species on this sort of substrate, so these values' errors may be larger. A transition metal's own line in a compound is less sure: r²SCAN missed 6 measured shifts of Ti, Cr, Fe and Co between gases by 0.45 eV on average, or 18% (HSE06 by 0.30 eV). The scale of Ti and Al is set in a metallic crystal, and carries over to other materials less well. On such scales r²SCAN's binding energies of gases were off from measurements by -0.1 to +0.1 eV for Sn, -1.2 to -0.3 eV for Ti, -1.1 to -0.3 eV for Cr, +0.3 to +0.4 eV for Fe and +0.2 to +0.9 eV for Co (at most 0.3%), and no other element was tested. A distance between such a line and another element's has that error too, and shifts between like compounds should be surer. On the molecules by which we chose the PAW files, r²SCAN's shifts differed on average from those of all-electron PySCF, whose whole core relaxes, by 0.09 eV for Ti (3%; 3 molecules; 0.10 eV in the final-state part alone), 0.03 eV for F (3%; 8 molecules; 0.01 eV in the final-state part alone), 0.03 eV for O (2%; 8 molecules; 0.05 eV in the final-state part alone) and 0.15 eV for Al (6%; 6 molecules; 0.09 eV in the final-state part alone). In tests on a few insulators and semiconductors, a line moved by 0.03 eV on average and 0.16 at most with the holes twice as far apart, at the same coverage (21 holes, in PBEsol); by 0.03 eV on average and 0.10 at most with a thicker slab (9 holes, in PBEsol); by 0.01 eV on average and 0.08 at most with a finer k-mesh (15 holes, in PBEsol); by 0.03 eV on average and 0.13 at most with a cutoff of 600 eV and exact projectors (9 holes, in r²SCAN). Between our thin slabs of one compound, the distance of the substrate's own lines from each other varies by up to about 0.4 eV (0.7 in SrTiO₃). No shift of a surface species from a free molecule was checked against measurements, and such a one also has the error of the face's vacuum level. The lines are for this coverage, and include the field of the species in the other cells. In three PBEsol tests outside metals, a quarter of the coverage moved a line by 0.14 to 0.37 eV, or 14 to 27% of the species' change to the vacuum level. A line also depends on its structure: bonds 0.02 Å shorter moved one molecule's Hf 4f by 0.22 eV.", "doubts_on_the_structure": ["It counts as whole, but has 3 Ti–F bonds stretched by over 18%, and so has gone part of the way to a reaction."], "substrate": {"about": "Its own lines are of a hole on one atom near the clean slab's middle, which is only 3 Å under its outermost atoms, moved by their initial-state shifts to the mean of that element's atoms there.", "binding_energy_eV": {"Al 2p3/2": {"r²SCAN": 78.69, "HSE06": 78.57, "PBEsol": 78.47}, "O 1s": {"r²SCAN": 535.34, "HSE06": 535.24, "PBEsol": 535.46}}, "electronic_permittivity_in_the_slab's_middle_in_r²SCAN": 3.2, "change_of_the_vacuum_level_from_the_clean_face's_in_r²SCAN_eV": 0.65}, "lines": [{"line": "Ti 2p3/2", "atom": "Ti1", "which_is": "Ti in TiF4, bonded to 4 F, and to 3 O of the surface", "atoms_like_it_with_itself": 1, "bond_lengths_ang": {"F": [1.76, 2.08, 2.08, 2.08], "surface O": [2.05, 2.05, 2.05]}, "height_over_the_clean_face's_outermost_heavy_atom_ang": 1.4, "rerun": "So r²SCAN and HSE06 were run again from r²SCAN's own ground state, which stops sooner, with less of that transfer, and those are the values here. Where a transfer is real, the first value may be the better one. PBEsol's correction for the images takes the new dipole too. At first r²SCAN gave 464.13 eV.", "doubt": "Its energy was slow to settle, probably as electrons drifted into a level that the hole pulls down. So every functional's value may include some or all of that transfer, and a measured line may be split, or lie higher. ", "binding_energy_eV": {"r²SCAN": 464.46, "HSE06": 464.88, "PBEsol": 463.95}, "shifts": [{"from": "free TiF4's Ti bonded to 4 F", "eV": {"r²SCAN": -2.91, "HSE06": -2.75, "PBEsol": -2.99}, "initial-state_part_in_r²SCAN_eV": 0.27, "final-state_part_in_r²SCAN_eV": -3.18}], "in_r²SCAN": {"bader_charge_without_and_with_the_hole_e": [2.39, 2.15], "species'_gain_of_bader_electrons_with_the_hole": 0.87, "correction_for_the_hole's_images_already_included_eV": 2.17}}, {"line": "F 1s", "atom": "F2", "which_is": "F in TiF4, bonded to Ti, and to Al of the surface", "atoms_like_it_with_itself": 3, "bond_lengths_ang": {"Ti": [2.08], "surface Al": [1.75]}, "height_over_the_clean_face's_outermost_heavy_atom_ang": 1.9, "binding_energy_eV": {"r²SCAN": 691.18, "HSE06": 691.17, "PBEsol": 691.14}, "shifts": [{"from": "free TiF4's F bonded to Ti", "eV": {"r²SCAN": -1.64, "HSE06": -1.69, "PBEsol": -1.67}, "initial-state_part_in_r²SCAN_eV": -0.85, "final-state_part_in_r²SCAN_eV": -0.79}], "in_r²SCAN": {"bader_charge_without_and_with_the_hole_e": [-0.79, -0.02], "species'_gain_of_bader_electrons_with_the_hole": 0.25, "correction_for_the_hole's_images_already_included_eV": 2.36}}, {"line": "F 1s", "atom": "F3", "which_is": "F in TiF4, bonded to Ti", "atoms_like_it_with_itself": 1, "bond_lengths_ang": {"Ti": [1.76]}, "height_over_the_clean_face's_outermost_heavy_atom_ang": 3.1, "doubt": "Its energy was slow to settle, probably as electrons drifted into a level that the hole pulls down. So every functional's value may include some or all of that transfer, and a measured line may be split, or lie higher. ", "binding_energy_eV": {"r²SCAN": 689.48, "HSE06": 689.5, "PBEsol": 689.52}, "shifts": [{"from": "free TiF4's F bonded to Ti", "eV": {"r²SCAN": -3.35, "HSE06": -3.35, "PBEsol": -3.29}, "initial-state_part_in_r²SCAN_eV": -1.57, "final-state_part_in_r²SCAN_eV": -1.78}], "in_r²SCAN": {"bader_charge_without_and_with_the_hole_e": [-0.55, 0.06], "species'_gain_of_bader_electrons_with_the_hole": 0.42, "correction_for_the_hole's_images_already_included_eV": 2.44}}, {"line": "O 1s", "atom": "O4", "which_is": "surface O bonded to 3 Al, and to Ti of the species", "atoms_like_it_with_itself": 3, "bond_lengths_ang": {"Al": [1.82, 1.88, 2.02], "species Ti": [2.05]}, "height_over_the_clean_face's_outermost_heavy_atom_ang": -0.1, "binding_energy_eV": {"r²SCAN": 536.4, "HSE06": 536.4, "PBEsol": 536.49}, "shifts": [{"from": "the substrate's own line", "eV": {"r²SCAN": 1.07, "HSE06": 1.16, "PBEsol": 1.03}, "initial-state_part_in_r²SCAN_eV": 1.15, "final-state_part_in_r²SCAN_eV": -0.08}], "in_r²SCAN": {"bader_charge_without_and_with_the_hole_e": [-1.53, -0.92], "correction_for_the_hole's_images_already_included_eV": 2.19}}, {"line": "Al 2p3/2", "atom": "Al5", "which_is": "surface Al bonded to 3 O, and to F of the species", "atoms_like_it_with_itself": 3, "bond_lengths_ang": {"O": [1.7, 1.71, 1.82], "species F": [1.75]}, "height_over_the_clean_face's_outermost_heavy_atom_ang": 0.3, "binding_energy_eV": {"r²SCAN": 79.14, "HSE06": 79.11, "PBEsol": 78.99}, "shifts": [{"from": "the substrate's own line", "eV": {"r²SCAN": 0.45, "HSE06": 0.53, "PBEsol": 0.52}, "initial-state_part_in_r²SCAN_eV": -0.03, "final-state_part_in_r²SCAN_eV": 0.48}], "in_r²SCAN": {"bader_charge_without_and_with_the_hole_e": [2.48, 2.98], "correction_for_the_hole's_images_already_included_eV": 2.2}}], "agreement_of_the_functionals": {"shifts_whose_sign_they_agree_on": 5, "shifts_whose_sign_they_disagree_on": 0, "their_mean_span": "0.11 eV, or 6% of the shifts' mean size"}, "clean_face's_top_atoms'_binding_energies_in_r²SCAN_eV": ["Al bonded to 3 O, 0.0 Å deep: 79.04", "O bonded to 3 Al, 0.1 Å deep: 535.48", "Al bonded to 6 O, 1.0 Å deep: 78.19", "Al bonded to 6 O, 1.3 Å deep: 78.65"], "structure": {"about": "In Å, with z along the outward normal. The atoms with lines are numbered, and the rest of the species and the slab's nearest atoms follow.", "cell_ang": [[12.576, 0.0, 0.0], [-6.288, 10.891, 0.0], [0.0, 0.0, 20.0]], "atoms": ["Ti1 0.00 0.00 0.00", "F2 -0.40 -1.97 0.52", "F3 0.00 0.00 1.76", "O4 -1.12 -0.89 -1.47", "Al5 -0.87 -2.63 -1.03", "F 1.91 0.64 0.52", "F -1.51 1.33 0.52", "O -2.16 -3.63 -1.51", "O 0.64 -3.17 -1.61", "Al -1.84 2.06 -1.03", "Al 2.71 0.57 -1.03", "Al -2.70 -0.50 -2.42", "Al 0.00 0.00 -2.91", "O -0.21 1.41 -1.47", "O 1.33 -0.53 -1.47", "O -1.58 0.45 -3.71", "O 2.43 2.15 -1.61", "O -3.07 1.03 -1.61", "O -2.39 -1.95 -3.65", "O -3.79 -1.60 -1.51", "O 0.40 -1.59 -3.71", "Al -1.79 -5.16 -2.38", "Al 1.78 -2.09 -2.42", "O -0.28 -5.60 -1.52", "O -0.69 -4.23 -3.70", "Al 0.89 -4.67 -2.69", "O 4.22 -0.06 -1.51", "O -2.06 3.69 -1.51", "Al -3.57 -3.10 -2.64", "Al -0.91 -2.61 -4.55"]}, "run_times": ["the ground state of a slab in VASP, in PBEsol and then r²SCAN and then HSE06, with its answer to a field (145 atoms): 1,374 s on 16 vCPUs (Intel Xeon).", "a core hole of a slab in VASP, in PBEsol and then r²SCAN and then HSE06, 5 runs (145 atoms): 831 to 2,144 s each on 16 vCPUs (AMD EPYC, Intel Xeon).", "a core hole of a slab in VASP, in r²SCAN and then HSE06 (145 atoms): 1,422 s on 16 vCPUs (Intel Xeon)."]}